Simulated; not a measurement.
{"formula": "WMoS4", "space_group": "P-3m1", "property": "band gap", "method": {"name": "HSE06, without phonons or spin–orbit coupling, but for the values that name the coupling", "program": "dft", "known_error": "In our tests on 150 semiconductors to which it gave 1 to 4 eV, HSE06 missed the measured gap by 0.3 eV on average, and was up to about 1 eV too narrow in ionic ones."}, "notes": ["The change that spin–orbit coupling makes to the gap is from HSE06 made self-consistent with it."], "caution": "The crystal's structure or ground state is in some doubt; see the notes after the results.", "structure": {"cell": {"a": 3.172, "c": 24.925}, "sites": [["W", "2d", "1/3", "2/3", 0.1253], ["Mo", "2d", "1/3", "2/3", 0.6247], ["S", "2d", "1/3", "2/3", 0.3128], ["S", "2d", "1/3", "2/3", 0.4377], ["S", "2d", "1/3", "2/3", 0.8121], ["S", "2d", "1/3", "2/3", 0.9374]], "relaxed_in": "r²SCAN+rVV10", "starting_structure": "a calculated one from the Alexandria database"}, "values": {"band_gap_eV": 1.34, "gap_type": "indirect", "valence_top_at": "Γ", "conduction_bottom_at": "K", "least_direct_gap_eV": 1.88, "least_direct_gap_at": "K", "band_gap_with_spin_orbit_eV": 1.31, "least_direct_gap_with_spin_orbit_eV": 1.66}, "measured": ["Measured on MoWS4 (alloy, P63/mmc): band gap 1.4 eV (photoluminescence at ambient conditions).", "Measured on MoWS4 (alloy, P63/mmc): smallest direct gap 1.85 eV (photoluminescence).", "Measured on Mo0.5W0.5S2 (alloy, P63/mmc): smallest direct gap 1.86 eV (300 K, A exciton transition energy, exciton binding not added)."], "ground_state": {"method": "r²SCAN+rVV10", "program": "dft", "energy_above_hull_meV_per_atom": 0, "band_gap_eV": 0.98, "band_gap_with_spin_orbit_eV": 0.96, "magnetic_order": "none"}, "notes_on_the_results": {"notes": ["The remaining notes are on the crystal's structure and ground state.", "The crystal's relaxation moved far from the starting structure."]}, "run_times": {"this_property": ["HSE06 single point with band energies (12 atoms, 144 k-points, bands at 3 k-points): 37 s on 16 vCPUs (AMD EPYC).", "HSE06 single point (12 atoms, 144 k-points): 60 s on 16 vCPUs (AMD EPYC).", "HSE06 single point (12 atoms, 27 k-points): 8 s on 16 vCPUs (AMD EPYC).", "HSE06+SOC single point (12 atoms, 27 k-points): 43 s on 16 vCPUs (AMD EPYC).", "Together these used 39 vCPU-minutes."]}}